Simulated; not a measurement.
{"formula": "EuPdIn2", "space_group": "Cmcm", "property": "magnetic moments under pressure", "method": {"name": "r²SCAN, from cells of slightly less and more volume with the shape and atoms relaxed, at 0 K", "program": "dft", "known_error": "In our tests of r²SCAN on three strongly magnetic metals, the net moment's fall with pressure was within 12% of the measured one in two of them, but three times too small in YFe₂, and in 29 crystals whose d ln m/d ln V was 1 or more, another meta-GGA found no magnetic order in half, and typically differed by a factor of two in the rest."}, "notes": ["The remaining notes are on the crystal's structure and ground state.", "r²SCAN puts Eu's filled 4f levels too high, which narrows the gap of a compound of divalent Eu or closes it, and its volume can be 5% too small.", "r²SCAN can choose the wrong magnetic order in a metal."], "caution": "The crystal's structure or ground state is in some doubt; see the notes after the results.", "values": {"log_moment_slope_with_log_volume": 0.0, "hydrostatic_bulk_modulus_GPa": 61.8}, "structure": {"cell": {"a": 4.555, "b": 10.58, "c": 7.827}, "sites": [["Eu", "4c", 0, 0.0653, 0.25], ["Pd", "4c", 0, 0.7836, 0.25], ["In", "8f", 0, 0.3533, 0.053]], "relaxed_in": "r²SCAN", "starting_structure": "a calculated one from the Materials Project"}, "ground_state": {"method": "r²SCAN", "program": "dft", "energy_above_hull_meV_per_atom": 0, "magnetic_order": "ferromagnetic"}, "notes_on_the_results": {"notes": ["With 2% less and more volume (steps of 0.02 in ln V), and the shape and atoms relaxed, in the same magnetic order, the pressure changes by +1.31 and −1.16 GPa, which is a bulk modulus of 61.8 GPa. Each 1% of volume changes a by 0.15%, b by 0.49% and c by 0.36%.", "The integral of the spin density's size, which is 1.81 μB per atom, changes by +0.01% when squeezed and by 0.00% when stretched, so d ln m/d ln V is 0.00. The net moment changes by −0.001 and +0.002 μB per formula unit.", "The remaining notes are on the crystal's structure and ground state.", "Learned potentials relaxed some other structures of this formula and put them higher, and DFT didn't calculate them, so one may still be lower."]}, "run_times": {"this_property": ["r²SCAN relaxation in a fixed cell, 8 runs (8 atoms, 540 k-points, spin-polarised): from 28 s (2 steps) to 68 s (4 steps) on 16 vCPUs (AMD EPYC), summing to 5.7 min."]}}